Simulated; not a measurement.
{"formula": "Ca3Mg2Ga4", "space_group": "C2/m", "property": "orbital make-up of the electronic states", "method": {"name": "r²SCAN, with Löwdin's projections of the states", "program": "our DFT code", "known_error": "In our tests on 61 crystals, our DFT code and VASP agreed within 0.05 eV on a centre and 1 point on a share nine times in ten, but another choice of orbitals often changes a share by 10 to 60% of itself, and typically moves a centre by 0.1 eV, or by 0.3 for an early metal's d and 0.7 for a metal's p."}, "notes": ["Our DFT code projects the states on free atoms' orbitals, made orthogonal by Löwdin's method, and our own script averages over energy, so counts and shares are approximate.", "A shell's centre is the mean energy of the middle 80% of its filled states, over all its element's atoms, and its marks are the means around their 10% and 90% points. Its count includes its share of the bonds, so a formally empty shell has one too.", "Energies are from the Fermi level, and states are counted down to −17 eV. A shell may have gaps between its marks, so its centre is a mean and needn't be a level. Weight in a distant band can pull a mark far out, and the centre too.", "Densities of states are of both spins, and are converged to about 5%, except beside narrow peaks and in dips. Those at the Fermi level are averaged over about 0.1 eV, so beside a steep edge they take in its tail.", "The rest of the states lies in shells that aren't named, such as most elements' outer s, or in no orbital, as between the atoms. Most metals' empty p shells aren't projected on, so their neighbours' counts and shares take in part of that weight.", "The empty d shell of Ca is projected on for the shares, and not for the counts.", "The d shell of Ca is wide enough to take in part of the neighbours' states, so its weight at the Fermi level can be too high."], "structure": {"cell": {"a": 11.595, "b": 4.465, "c": 8.865, "beta": 109.56}, "sites": [["Ca", "2a", 0, 0, 0], ["Ca", "4i", 0.3758, 0, 0.3057], ["Mg", "4i", 0.3236, 0, 0.6557], ["Ga", "4i", 0.075, 0, 0.4196], ["Ga", "4i", 0.2684, 0, 0.9366]], "relaxed_in": "r²SCAN", "starting_structure": "a calculated one from the Alexandria database"}, "values": {"filled_shells": {"Ga 4s": {"electrons_per_atom": 1.4, "centre_eV": -6.19, "lower_mark_eV": -8.0, "upper_mark_eV": -2.6}, "Ga 4p": {"electrons_per_atom": 3.1, "centre_eV": -1.84, "lower_mark_eV": -5.1, "upper_mark_eV": -0.4}}, "states_at_the_fermi_level_per_eV_per_atom": 0.39, "mean_states_per_eV_per_atom_in_ranges_from_the_fermi_level": {"−1.5 to 0 eV": 0.54, "−0.3 to 0 eV": 0.46, "0 to 0.3 eV": 0.41, "0 to 1.5 eV": 0.42}, "shares_at_the_fermi_level_percent": {"Ga 4p": 57, "Ca 3d": 31, "Ga 4s": 3, "the rest": 9}, "states_at_the_fermi_level_per_eV_per_atom_of_its_element": {"Ca 3d": 0.35, "Ga 4s": 0.024, "Ga 4p": 0.5}}, "ground_state": {"method": "r²SCAN", "program": "our DFT code", "energy_above_hull_meV_per_atom": 40, "magnetic_order": "none"}, "notes_on_the_results": {"notes": ["Within 1.5 eV of the Fermi level the density of states, per eV and atom and averaged over about 0.1 eV, is highest (0.63) at −1.20 eV. Within 1.5 eV of the Fermi level it is lowest (0.35) at +1.10 eV."]}, "run_times": {"this_property": ["Our DFT code, r²SCAN single point with density of states, 2 runs (9 atoms, 405 k-points, 2,048-point k-mesh for the density of states): 40 to 65 s each on 16 vCPUs.", "Of these, the runs added for the analysis of the shells (methods run: r²SCAN) used 11 vCPU-minutes.", "Of these, the runs added for the analysis of the Fermi level (methods run: r²SCAN) used 17 vCPU-minutes.", "A calculation may also rest on runs that weren't added for it."]}}